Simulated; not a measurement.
{"formula": "ErScS3", "space_group": "Pnma", "property": "lattice thermal conductivity", "of": {"temperature_K": 600}, "method": {"name": "the phonons' Boltzmann equation with three-phonon, four-phonon and isotope scattering, and wave-like tunnelling between branches, on forces from r²SCAN", "program": "Our DFT code, phono3py 4.13 and FourPhonon 1.3, with our own scripts for the force constants", "known_error": "In our test of r²SCAN near 300 K on 7 crystals with such strongly damped phonons, it was typically a factor of 1.4 from the measured value, and mostly too low."}, "notes": ["Er and Sc are ordered here on sites with like surroundings, over which a real sample may mix them at random. The conductivity is the ordered model's. Scattering by disorder is left out, so the disordered alloy's may be several times lower, above all where it mixes unlike masses.", "The conductivity is a mean over directions, for the perfect lattice as it is at 0 K, whether or not that survives to this temperature.", "The force constants were fitted to the forces in 70 randomly displaced supercells, with Born charges found by perturbation theory in our DFT code with r²SCAN.", "The strongest bonds set the cubic forces' share, which says little of a loosely held atom.", "The carriers' medians are weighted by the heat that each mode carries, and that of the free path needn't be the product of the other two. These medians follow whichever modes still carry the heat, so more scattering can raise them.", "Branches are counted from the lowest at each wavevector.", "The phonons' mesh has 315 wavevectors, and a listed mode's share of the heat is that of all its equivalent wavevectors together. The modes nearest Γ also stand for the longer waves that the mesh misses, so their shares, and those of the lowest frequencies, depend on the mesh. The four-phonon rates are sampled at random, so the lifetime and share of a mode that is scattered mostly that way can be far off.", "Tunnelling between branches is in the conductivity, and is left out of the shares of the heat and of the medians.", "The 4f levels of Er, which scatter phonons and hold heat in a real crystal, are left out.", "An element's sites are numbered in the order in which the structure lists them.", "Wavevectors q are in the reciprocal axes of the conventional cell.", "Our tests of these vibrations against measurement had no crystal with a partly filled 4f shell in the core.", "The remaining notes are on the crystal's structure and ground state.", "Er is calculated as trivalent, with its 4f electrons held in the core, so their moment and levels are left out. Its PAW file is pslibrary's, regenerated with an added f projector that was set by agreement with VASP.", "The gap in r²SCAN is usually too narrow, but the 4f levels that are left out, above all Pr's and Tb's, can really lie inside a wide gap, and make the real one narrower still."], "caution": "Some of these results are doubtful; see the notes after them.", "values": {"conductivity_W_per_m_K": 1.1, "conductivity_by_axis_W_per_m_K": {"a": 1.2, "b": 1.1, "c": 0.98}, "isotopically_pure_conductivity_W_per_m_K": 1.1, "conductivity_in_100_nm_grains_W_per_m_K": 1.0, "conductivity_by_axis_within_one_100_nm_grain_W_per_m_K": {"a": 1.0, "b": 1.1, "c": 0.9}, "frequency_below_which_heat_is_carried_in_100_nm_grains_cm-1": {"50%": 59, "90%": 270}, "percent_of_heat_by_the_lowest_three_branches_in_100_nm_grains": 38, "lattice_thermal_diffusivity_mm2_per_s": 0.57, "isochoric_heat_capacity_MJ_per_m3_K": 1.93, "heat_carriers": {"median_free_path_nm": 3.5, "median_speed_km_per_s": 2.0, "median_lifetime_ps": 2.2, "percent_of_heat_capacity_that_carries_half_the_heat": 1.5}, "frequency_below_which_heat_is_carried_cm-1": {"50%": 50, "90%": 257}, "percent_of_heat_by_frequency_cm-1": {"0 to 50": 51, "50 to 100": 17, "100 to 150": 10, "150 to 200": 6, "200 to 250": 6, "250 to 300": 5, "300 to 350": 3, "over 350": 4}, "percent_of_heat_by_branch": {"1": 14, "2": 18, "3": 12, "4": 14, "5": 3, "6": 1, "7 to 60": 38}, "modes_that_carry_the_most_heat": [{"branch": 4, "at": "q = (1/7, 0, 0)", "equivalent_wavevectors": 2, "frequency_cm-1": 41, "speed_km_per_s": 5.7, "lifetime_ps": 9.1, "percent_of_heat": 4.9}, {"branch": 2, "at": "q = (1/7, 0, 1/9)", "equivalent_wavevectors": 4, "frequency_cm-1": 27, "speed_km_per_s": 2.8, "lifetime_ps": 24, "percent_of_heat": 4.9}, {"branch": 4, "at": "q = (1/7, 0, 1/9)", "equivalent_wavevectors": 4, "frequency_cm-1": 50, "speed_km_per_s": 5.0, "lifetime_ps": 5.3, "percent_of_heat": 3.5}, {"branch": 2, "at": "q = (0, 1/5, 0)", "equivalent_wavevectors": 2, "frequency_cm-1": 21, "speed_km_per_s": 3.0, "lifetime_ps": 20, "percent_of_heat": 2.9}, {"branch": 1, "at": "q = (1/7, 0, 0)", "equivalent_wavevectors": 2, "frequency_cm-1": 21, "speed_km_per_s": 2.9, "lifetime_ps": 20, "percent_of_heat": 2.8}, {"branch": 1, "at": "q = (0, 1/5, 0)", "equivalent_wavevectors": 2, "frequency_cm-1": 15, "speed_km_per_s": 2.1, "lifetime_ps": 30, "percent_of_heat": 2.3}, {"branch": 2, "at": "q = (1/7, 0, 0)", "equivalent_wavevectors": 2, "frequency_cm-1": 22, "speed_km_per_s": 3.0, "lifetime_ps": 14, "percent_of_heat": 2.2}, {"branch": 2, "at": "q = (0, 0, 1/9)", "equivalent_wavevectors": 2, "frequency_cm-1": 19, "speed_km_per_s": 3.1, "lifetime_ps": 17, "percent_of_heat": 2.2}], "heat_capacity_weighted_anharmonic_linewidth_percent_of_frequency": 6.3, "cubic_forces_at_classical_thermal_displacements_percent_of_harmonic": 23, "four_phonon_percent_of_heat_carrying_phonons_scattering": 23, "tunnelling_percent_of_conductivity": 34}, "structure": {"cell": {"a": 6.953, "b": 9.512, "c": 6.338}, "sites": [["Er", "4c", 0.101, 0.25, 0.458], ["Sc", "4a", 0, 0, 0], ["S", "4c", 0.4492, 0.25, 0.6483], ["S", "8d", 0.184, 0.5733, 0.676]], "relaxed_in": "r²SCAN", "starting_structure": "a calculated one from the Materials Project"}, "ground_state": {"method": "r²SCAN", "program": "our DFT code", "energy_above_hull_meV_per_atom": 16, "magnetic_order_without_4f_moments": "none"}, "notes_on_the_results": {"notes": ["The conductivity would be 26% higher without four-phonon scattering, and unchanged in the relaxation-time approximation.", "Our own correction for the longest sound waves, which phono3py's mesh samples poorly, gives 10% of the conductivity.", "The grains' walls are taken to scatter every phonon. The conductivity in grains includes 0.38 W/(m K) of tunnelling, which was calculated again with the walls' scattering added to the modes' widths. The values by axis within one grain include tunnelling.", "Tunnelling isn't calculated again for the mean values without four-phonon scattering and with one isotope of each element, but is held at 0.38 W/(m K).", "By the fitted force constants, the lowest optical mode at Γ is 26 cm⁻¹, with 61% of its kinetic energy on Er and 31% on S (29% on S2); and the lowest mode of the waves that double the cell, at q = (1/2, 0, 1/2), is 29 cm⁻¹, moving the atoms mostly along b, with 71% of its kinetic energy on Er and 23% on S (21% on S2). Under 40 cm⁻¹ the fit can be off by tens of cm⁻¹, and can hide a weak instability. A mode can be low because its atoms are heavy, so these shares needn't show which atom is held most loosely.", "At 600 K its phonons are strongly damped. Heat then also shifts their frequencies, which is left out, and can change the value by a third or more.", "A separate calculation of its harmonic spectrum, by frozen waves, found no imaginary mode at its own wavevectors.", "The remaining notes are on the crystal's structure and ground state.", "The crystal's relaxation began in space group Pna2_1 with 20 atoms in the primitive cell, and ended within 0.03 Å of the higher symmetry of space group Pnma."]}, "run_times": {"this_property": ["Drawing of randomly displaced supercells: 2 s on 4 vCPUs (AMD EPYC).", "Our DFT code, r²SCAN single point, 74 runs: from 14 s (80 atoms, 4 k-points) to 2.0 min (100 atoms, 12 k-points) on 16 vCPUs (Intel Xeon), summing to 51 min.", "Our DFT code, r²SCAN DFPT permittivity and Born charges with their ground state (20 atoms, 36 k-points, 384-point k-mesh for the field's response in a reduced basis): 5.0 min on 16 vCPUs (Intel Xeon).", "phono3py and FourPhonon, phonon Boltzmann transport with three-phonon scattering and randomly sampled four-phonon processes, after a fit of force constants to given forces (20 atoms, 315 three-phonon q-points): 5.0 min on 16 vCPUs (AMD EPYC).", "Together these used 16 vCPU-hours."]}}